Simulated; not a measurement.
{"series": "Ions by the loss of F from PF₃₋ₙBrₙ, in the gas", "what_changes": "the number of F ligands that Br replaces, n", "about": "These values are gathered from the members' own records, and the series may have further members that aren't given here. A pair of members is compared in the methods that have both. The methods disagree on it if two put it in opposite orders, each by more than any stated margin, and it's otherwise too close to tell if one is within that margin. Signs are counted likewise. A percentage is null where the mean size is within the margin. Agreement between methods doesn't show that they're right.", "quantities": [{"quantity": "the threshold at 0 K of dissociative attachment, with the electron on what is lost, in eV", "methods_and_checks": ["A threshold is the least energy that an electron has to bring for the parts at rest, with no barrier or resonance calculated, and a negative one means that the step gives out energy. Single points in PySCF, in a triple-zeta basis with diffuse functions (quadruple zeta for CCSD(T)), on ωB97X-D3(BJ) structures, with a shared spin–orbit shift and, unless the value is vertical, zero-point energy. A member may never have been made. Each ion has the lowest form that any start reached. Other isomers weren't searched for, and may lie lower. Thresholds of attachment aren't checked against measurements."], "members": [{"member": "e⁻ + PF3 → PF2 + F⁻", "ωB97M-V": 2.32, "PBE0-D3(BJ)": 2.2, "r²SCAN-D4": 2.23, "B2GP-PLYP-D3(BJ)": 2.17, "CCSD(T)": 2.3}, {"member": "e⁻ + PF2Br → PFBr + F⁻", "ωB97M-V": 1.96, "PBE0-D3(BJ)": 1.84, "r²SCAN-D4": 1.87, "B2GP-PLYP-D3(BJ)": 1.8, "CCSD(T)": 1.9}, {"member": "e⁻ + PFBr2 → PBr2 + F⁻", "ωB97M-V": 1.61, "PBE0-D3(BJ)": 1.49, "r²SCAN-D4": 1.52, "B2GP-PLYP-D3(BJ)": 1.44, "CCSD(T)": 1.52}], "agreement": {"margin": 0.05, "all methods": {"on_each_member's_sign": {"agree": 3, "disagree": 0}, "on_each_pair's_order": {"agree": 3, "disagree": 0}}, "PBE0-D3(BJ) against ωB97M-V": {"on_each_member's_sign": {"agree": 3, "disagree": 0}, "on_each_pair's_order": {"agree": 3, "disagree": 0}, "mean_difference": -0.12, "mean_absolute_difference_as_percent_of_the_mean_size": 6.1, "mean_absolute_difference_in_changes_between_members_as_percent_of_their_mean_size": 0.0}, "r²SCAN-D4 against ωB97M-V": {"on_each_member's_sign": {"agree": 3, "disagree": 0}, "on_each_pair's_order": {"agree": 3, "disagree": 0}, "mean_difference": -0.09, "mean_absolute_difference_as_percent_of_the_mean_size": 4.6, "mean_absolute_difference_in_changes_between_members_as_percent_of_their_mean_size": 0.0}, "B2GP-PLYP-D3(BJ) against ωB97M-V": {"on_each_member's_sign": {"agree": 3, "disagree": 0}, "on_each_pair's_order": {"agree": 3, "disagree": 0}, "mean_difference": -0.16, "mean_absolute_difference_as_percent_of_the_mean_size": 8.1, "mean_absolute_difference_in_changes_between_members_as_percent_of_their_mean_size": 2.8}, "CCSD(T) against ωB97M-V": {"on_each_member's_sign": {"agree": 3, "disagree": 0}, "on_each_pair's_order": {"agree": 3, "disagree": 0}, "mean_difference": -0.0567, "mean_absolute_difference_as_percent_of_the_mean_size": 2.9, "mean_absolute_difference_in_changes_between_members_as_percent_of_their_mean_size": 9.9}}}, {"quantity": "the threshold at 0 K of dissociative ionisation, in eV", "methods_and_checks": ["A threshold is the least energy that an electron has to bring for the parts at rest, with no barrier or resonance calculated, and a negative one means that the step gives out energy. Single points in PySCF, in a triple-zeta basis with diffuse functions (quadruple zeta for CCSD(T)), on ωB97X-D3(BJ) structures, with a shared spin–orbit shift and, unless the value is vertical, zero-point energy. A member may never have been made. Each ion has the lowest form that any start reached. Other isomers weren't searched for, and may lie lower. The check that follows covers only the members that are marked as within it. On 16 measured thresholds of dissociative ionisation (of halomethanes, three hydrides and three carbonyls), ωB97M-V is off by a mean of 0.25 eV (2.1%), which passes the limit of 3% that was set beforehand, as do its trends."], "members": [{"member": "e⁻ + PF3 → PF2⁺ + F + 2 e⁻", "ωB97M-V": 14.38, "PBE0-D3(BJ)": 14.45, "r²SCAN-D4": 14.55, "B2GP-PLYP-D3(BJ)": 14.4, "CCSD(T)": 14.46}, {"member": "e⁻ + PF2Br → PFBr⁺ + F + 2 e⁻", "ωB97M-V": 13.8, "PBE0-D3(BJ)": 13.78, "r²SCAN-D4": 13.86, "B2GP-PLYP-D3(BJ)": 13.75, "CCSD(T)": 13.82}, {"member": "e⁻ + PFBr2 → PBr2⁺ + F + 2 e⁻", "ωB97M-V": 13.31, "PBE0-D3(BJ)": 13.2, "r²SCAN-D4": 13.27, "B2GP-PLYP-D3(BJ)": 13.19, "CCSD(T)": 13.27}], "agreement": {"margin": 0.05, "all methods": {"on_each_member's_sign": {"agree": 3, "disagree": 0}, "on_each_pair's_order": {"agree": 3, "disagree": 0}}, "PBE0-D3(BJ) against ωB97M-V": {"on_each_member's_sign": {"agree": 3, "disagree": 0}, "on_each_pair's_order": {"agree": 3, "disagree": 0}, "mean_difference": -0.02, "mean_absolute_difference_as_percent_of_the_mean_size": 0.5, "mean_absolute_difference_in_changes_between_members_as_percent_of_their_mean_size": 16.8}, "r²SCAN-D4 against ωB97M-V": {"on_each_member's_sign": {"agree": 3, "disagree": 0}, "on_each_pair's_order": {"agree": 3, "disagree": 0}, "mean_difference": 0.0633, "mean_absolute_difference_as_percent_of_the_mean_size": 0.7, "mean_absolute_difference_in_changes_between_members_as_percent_of_their_mean_size": 19.6}, "B2GP-PLYP-D3(BJ) against ωB97M-V": {"on_each_member's_sign": {"agree": 3, "disagree": 0}, "on_each_pair's_order": {"agree": 3, "disagree": 0}, "mean_difference": -0.05, "mean_absolute_difference_as_percent_of_the_mean_size": 0.5, "mean_absolute_difference_in_changes_between_members_as_percent_of_their_mean_size": 13.1}, "CCSD(T) against ωB97M-V": {"on_each_member's_sign": {"agree": 3, "disagree": 0}, "on_each_pair's_order": {"agree": 3, "disagree": 0}, "mean_difference": 0.02, "mean_absolute_difference_as_percent_of_the_mean_size": 0.3, "mean_absolute_difference_in_changes_between_members_as_percent_of_their_mean_size": 11.2}}}, {"quantity": "the threshold at 0 K of dissociative attachment, with the electron on what remains, in eV", "methods_and_checks": ["A threshold is the least energy that an electron has to bring for the parts at rest, with no barrier or resonance calculated, and a negative one means that the step gives out energy. Single points in PySCF, in a triple-zeta basis with diffuse functions (quadruple zeta for CCSD(T)), on ωB97X-D3(BJ) structures, with a shared spin–orbit shift and, unless the value is vertical, zero-point energy. A member may never have been made. Each ion has the lowest form that any start reached. Other isomers weren't searched for, and may lie lower. Thresholds of attachment aren't checked against measurements."], "members": [{"member": "e⁻ + PF3 → PF2⁻ + F", "ωB97M-V": 4.89, "PBE0-D3(BJ)": 4.79, "r²SCAN-D4": 4.93, "B2GP-PLYP-D3(BJ)": 4.88, "CCSD(T)": 4.91}, {"member": "e⁻ + PF2Br → PFBr⁻ + F", "ωB97M-V": 3.94, "PBE0-D3(BJ)": 3.85, "r²SCAN-D4": 4.01, "B2GP-PLYP-D3(BJ)": 3.9, "CCSD(T)": 3.88}, {"member": "e⁻ + PFBr2 → PBr2⁻ + F", "ωB97M-V": 3.1, "PBE0-D3(BJ)": 3.02, "r²SCAN-D4": 3.18, "B2GP-PLYP-D3(BJ)": 3.04, "CCSD(T)": 2.99}], "agreement": {"margin": 0.05, "all methods": {"on_each_member's_sign": {"agree": 3, "disagree": 0}, "on_each_pair's_order": {"agree": 3, "disagree": 0}}, "PBE0-D3(BJ) against ωB97M-V": {"on_each_member's_sign": {"agree": 3, "disagree": 0}, "on_each_pair's_order": {"agree": 3, "disagree": 0}, "mean_difference": -0.09, "mean_absolute_difference_as_percent_of_the_mean_size": 2.3, "mean_absolute_difference_in_changes_between_members_as_percent_of_their_mean_size": 1.1}, "r²SCAN-D4 against ωB97M-V": {"on_each_member's_sign": {"agree": 3, "disagree": 0}, "on_each_pair's_order": {"agree": 3, "disagree": 0}, "mean_difference": 0.0633, "mean_absolute_difference_as_percent_of_the_mean_size": 1.6, "mean_absolute_difference_in_changes_between_members_as_percent_of_their_mean_size": 2.2}, "B2GP-PLYP-D3(BJ) against ωB97M-V": {"on_each_member's_sign": {"agree": 3, "disagree": 0}, "on_each_pair's_order": {"agree": 3, "disagree": 0}, "mean_difference": -0.0367, "mean_absolute_difference_as_percent_of_the_mean_size": 0.9, "mean_absolute_difference_in_changes_between_members_as_percent_of_their_mean_size": 2.8}, "CCSD(T) against ωB97M-V": {"on_each_member's_sign": {"agree": 3, "disagree": 0}, "on_each_pair's_order": {"agree": 3, "disagree": 0}, "mean_difference": -0.05, "mean_absolute_difference_as_percent_of_the_mean_size": 1.6, "mean_absolute_difference_in_changes_between_members_as_percent_of_their_mean_size": 7.3}}}]}